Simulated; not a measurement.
{"material": "amorphous Sb₃₈As₂₂Te₄₀", "nominal_atomic_percent": {"As": 22.0, "Sb": 38.0, "Te": 40.0}, "how_its_cells_were_made": "A learned potential (a NEP) cooled 6 melts of about 100 atoms (starting temperature 1200 K) at 0.7 to 2.1 K/ps, under 0.3 GPa, and another, PET-MAD, annealed them. VASP, in r²SCAN+rVV10 without spin, then relaxed each glass's atoms and volume at 0 K. The melts were cooled under a load, which was chosen to bring six trial glasses near their measured densities. So fast a quench leaves more disorder than a real glass has, and the composition may really crystallise or unmix.", "cell": "Number 1 of 6. One cell's values scatter about the glass's.", "atoms_in_the_cell": {"As": 22, "Sb": 38, "Te": 40}, "structure": {"method": "A learned potential's quench, last relaxed in r²SCAN+rVV10 by our DFT code.", "cubic_cell_side_angstrom": 14.762, "positions_angstrom": {"As": [[10.91, 7.03, 1.48], [1.71, 8.53, 0.52], [8.08, 7.34, 4.99], [12.74, 10.46, 5.55], [3.61, 5.81, 14.04], [13.09, 6.59, 11.9], [1.98, 0.78, 4.25], [8.3, 0.6, 2.35], [11.97, 8.45, 13.16], [3.8, 3.51, 13.16], [1.24, 6.48, 14.04], [9.08, 0.32, 6.38], [8.12, 13.08, 1.39], [9.26, 14.01, 4.16], [4.57, 5.74, 1.53], [12.63, 4.73, 13.48], [0.1, 1.36, 2.76], [14.61, 10.5, 7.2], [1.58, 3.75, 12.06], [7.06, 3.01, 7.93], [5.54, 4.19, 11.54], [6.28, 13.11, 14.54]], "Sb": [[14.64, 1.14, 8.25], [3.12, 3.84, 2.8], [0.02, 13.52, 1.36], [13.83, 8.96, 3.54], [8.69, 9.76, 5.94], [5.18, 7.21, 8.38], [2.07, 5.96, 10.54], [5.45, 7.22, 5.36], [1.52, 8.71, 6.06], [13.79, 8.51, 8.91], [10.2, 4.56, 0.65], [5.52, 0.95, 14.5], [9.77, 3.69, 11.23], [0.82, 13.54, 5.64], [3.42, 9.54, 8.12], [4.38, 0.94, 6.92], [5.95, 8.38, 14.52], [4.68, 13.52, 3.73], [4.78, 6.73, 11.39], [14.34, 5.17, 0.96], [4.7, 2.81, 9.31], [9.94, 5.46, 6.34], [8.48, 14.5, 11.72], [8.44, 7.79, 2.29], [3.17, 7.77, 2.67], [10.97, 0.01, 0.51], [13.55, 2.92, 4.55], [13.16, 12.63, 12.25], [9.47, 8.08, 12.17], [13.54, 3.83, 9.01], [10.39, 12.77, 7.27], [4.09, 12.31, 1.15], [6.4, 11.36, 8.77], [8.66, 3.36, 4.64], [3.52, 13.29, 11.14], [1.28, 2.76, 0.78], [12.25, 10.33, 1.37], [7.28, 12.2, 3.79]], "Te": [[5.87, 3.93, 5.74], [7.69, 4.65, 2.32], [1.68, 2.5, 6.25], [10.59, 12.57, 13.53], [9.57, 1.28, 9.64], [5.53, 9.68, 2.23], [11.22, 2.66, 2.96], [8.33, 5.83, 13.48], [11.23, 6.2, 10.06], [9.02, 12.14, 9.65], [12.05, 10.18, 11.13], [13.07, 0.33, 5.75], [3.44, 9.54, 13.51], [13.52, 0.64, 14.18], [5.48, 11.25, 11.44], [11.21, 8.91, 6.99], [4.97, 10.06, 5.69], [7.59, 8.78, 8.82], [14.69, 6.51, 7.01], [1.19, 11.54, 3.7], [2.87, 14.71, 14.62], [9.1, 1.87, 13.66], [0.97, 11.8, 10.45], [3.01, 4.92, 8.1], [6.78, 14.06, 6.98], [12.09, 6.61, 3.76], [12.54, 2.77, 11.61], [8.14, 5.24, 8.67], [3.15, 13.54, 8.28], [1.34, 9.03, 10.63], [8.18, 10.01, 13.98], [14.56, 11.16, 14.31], [1.12, 5.67, 3.59], [5.75, 0.62, 11.28], [11.49, 3.12, 7.23], [1.81, 1.64, 10.58], [9.82, 10.19, 3.2], [5.72, 1.2, 2.82], [12.33, 12.9, 2.66], [12.62, 13.32, 8.88]]}}, "density": {"method": "The volume that VASP's r²SCAN+rVV10 gave after the learned potential's quench.", "known_error": "It was about 4% under the measured density in 32 chalcogenide glasses and films.", "g_per_cm3": 5.87}, "thermal_conductivity": {"method": "Calculated by the harmonic theory of Allen and Feldman, in r²SCAN+rVV10 without spin, by our plane-wave PAW DFT code. That relaxed the cell's atoms again at its volume, to 0.003 eV/Å, and found its force constants by perturbation theory, at 300 eV and Γ. They were interpolated to 4×4×4 wavevectors. The long-ranged forces of the Born charges are left out in this cell, where the filled and empty levels at that k-point, which may be a defect's, lie within 0.5 eV, and the levels there are smeared by 0.05 eV. A mode's diffusivity sums its couplings to the others by the heat flux, and we gave that sum's delta function a Gaussian's standard deviation of 0.3 meV, which is four spacings of the lower half of the modes. The modes have Bose–Einstein statistics, and the structure is frozen at every temperature. Anharmonicity, the long free paths of sound waves, any electrons' heat and a film's interfaces are left out.", "known_error": "It usually reads low, and it failed its check on changes. For about 35 chalcogenide glasses and films at room temperature, it gave a median of about 0.75 of the measured value, and 0.6 to 1.15 for eight in ten. Most bulk selenides read about 0.7, as did Ge₂Sb₂Te₅, the best-measured film, while one laboratory's films and two Te-rich glasses mostly read high. It followed the changes among bulk Ge–Ga–Se glasses, but among like tellurides it did worse than assuming none. Other temperatures are unchecked, and many such glasses soften or crystallise below 600 K.", "at_300_k_w_per_m_k": 0.163, "along_x_y_and_z_at_300_k_w_per_m_k": [0.165, 0.165, 0.159], "by_temperature_w_per_m_k": {"100 K": 0.153, "150 K": 0.159, "200 K": 0.161, "250 K": 0.162, "300 K": 0.163, "400 K": 0.164, "500 K": 0.164, "600 K": 0.164}}, "notes_on_the_results": {"remarks": ["2 of the 6 melts showed Bragg peaks at first, and ended amorphous only when cooled again, faster."]}, "run_times": ["r²SCAN+rVV10 relaxation, perturbation theory and Allen–Feldman sums in our DFT code (100 atoms): 3,091 s on 16 vCPUs (AMD EPYC)."]}